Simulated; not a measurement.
{"formula": "Pd2PtGa8", "space_group": "C2/m", "property": "orbital make-up of the electronic states", "method": {"name": "r²SCAN, with Löwdin's projections of the states", "program": "our DFT code", "known_error": "In our tests on 61 crystals, our DFT code and VASP agreed within 0.05 eV on a centre and 1 point on a share nine times in ten, but another choice of orbitals often changes a share by 10 to 60% of itself, and typically moves a centre by 0.1 eV, or by 0.3 for an early metal's d and 0.7 for a metal's p."}, "notes": ["Our DFT code projects the states on free atoms' orbitals, made orthogonal by Löwdin's method, and our own script averages over energy, so counts and shares are approximate.", "A shell's centre is the mean energy of the middle 80% of its filled states, over all its element's atoms, and its marks are the means around their 10% and 90% points. Its count includes its share of the bonds, so a formally empty shell has one too.", "Energies are from the Fermi level, and states are counted down to −12 eV, or −17 for Ga 4s and Ga 4p. A shell may have gaps between its marks, so its centre is a mean and needn't be a level. Weight in a distant band can pull a mark far out, and the centre too.", "Densities of states are of both spins, and are converged to about 5%, except beside narrow peaks and in dips. Those at the Fermi level are averaged over about 0.1 eV, so beside a steep edge they take in its tail.", "The rest of the states lies in shells that aren't named, such as most elements' outer s, or in no orbital, as between the atoms. Most metals' empty p shells aren't projected on, so their neighbours' counts and shares take in part of that weight.", "These states are calculated without spin–orbit coupling, which would split Pt 5d."], "structure": {"cell": {"a": 17.327, "b": 4.069, "c": 5.301, "beta": 104.46}, "sites": [["Pd", "4i", 0.312, 0, 0.3666], ["Pt", "2a", 0, 0, 0], ["Ga", "4i", 0.1144, 0, 0.7883], ["Ga", "4i", 0.1416, 0, 0.3165], ["Ga", "4i", 0.2856, 0, 0.8604], ["Ga", "4i", 0.4727, 0, 0.6943]], "relaxed_in": "r²SCAN", "starting_structure": "a calculated one from the Alexandria database"}, "values": {"filled_shells": {"Pd 4d": {"electrons_per_atom": 9.2, "centre_eV": -3.95, "lower_mark_eV": -5.7, "upper_mark_eV": -2.3}, "Pt 5d": {"electrons_per_atom": 8.9, "centre_eV": -4.36, "lower_mark_eV": -6.3, "upper_mark_eV": -2.6}, "Ga 4s": {"electrons_per_atom": 1.1, "centre_eV": -6.62, "lower_mark_eV": -10.3, "upper_mark_eV": -1.6}, "Ga 4p": {"electrons_per_atom": 2.0, "centre_eV": -4.32, "lower_mark_eV": -9.1, "upper_mark_eV": -0.8}}, "states_at_the_fermi_level_per_eV_per_atom": 0.22, "mean_states_per_eV_per_atom_in_ranges_from_the_fermi_level": {"−1.5 to 0 eV": 0.31, "−0.3 to 0 eV": 0.25, "0 to 0.3 eV": 0.21, "0 to 1.5 eV": 0.32}, "shares_at_the_fermi_level_percent": {"Ga 4p": 58, "Ga 4s": 20, "Pd 4d": 12, "Pt 5d": 5, "the rest": 5}, "states_at_the_fermi_level_per_eV_per_atom_of_its_element": {"Pd 4d": 0.15, "Pt 5d": 0.13, "Ga 4s": 0.06, "Ga 4p": 0.18}}, "ground_state": {"method": "r²SCAN", "program": "our DFT code", "energy_above_hull_meV_per_atom": 63, "magnetic_order": "none"}, "notes_on_the_results": {"notes": ["Within 1.5 eV of the Fermi level the density of states, per eV and atom and averaged over about 0.1 eV, is highest (0.40) at +1.20 eV. Within 1.5 eV of the Fermi level it is lowest (0.21) at +0.10 eV."]}, "run_times": {"this_property": ["Our DFT code, r²SCAN single point with density of states (11 atoms, 567 k-points, 3,757-point k-mesh for the density of states): 63 s on 16 vCPUs (AMD EPYC)."]}}